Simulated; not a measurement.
{"molecule": "GeBrI3", "what": "The cross section and rate for the ionisation of bromotriiodogermane by electrons, with its polarisability, in the gas", "formula": "BrGeI3", "about": "Each species is calculated as one molecule in vacuum, in its lowest form found. Molecules are chosen to fill series, and some have never been made.", "series": ["The ions of MBrI3, in the gas", "The ions of GeI3X, in the gas", "The ions of GeBrX3, in the gas", "The ions of GeBr₄₋ₙIₙ, in the gas", "The ions of GeBrIₙ, in the gas"], "method": {"structure": "The lowest form found of the neutral, a singlet, from starts that the learned potential OrbMol-v2 proposed. It was relaxed in ωB97X-D3(BJ), in PySCF.", "cross_section": "The binary-encounter-Bethe (BEB) model of Kim and Rudd (Phys. Rev. A 50, 3954), a formula with no fitted constant, on the binding and kinetic energies of Hartree–Fock orbitals from PySCF 2.15.1. Those are in def2-TZVP. The level with the largest share (65%) of the orbital that ωB97X-D3(BJ)'s ion lacks is moved to ωB97M-V's vertical ionisation energy, as is any that lies above that, and the others keep Hartree–Fock's energies, which are often too deep. The rates depend strongly on those levels, so they're rougher than the peak. It's the total over all the ions that a collision gives, but leaves out excitation followed by autoionisation. Orbitals of like energies are listed together. Atoms beyond Ne have that basis uncontracted, and SBKJC core potentials, after Huo and Kim (Chem. Phys. Lett. 319, 576). Ionisation from those cores is left out.", "on_G₀W₀'s_levels": "The same sum, on ωB97X-D3(BJ)'s orbitals in that basis, with their binding energies from PySCF's G₀W₀ (density-fitted, by analytic continuation), and with no level moved. Each estimates a band of the photoelectron spectrum, without spin–orbit coupling, though beyond about 20 eV a real band often breaks up into satellites. Levels that DFT puts deeper than 40 eV only keep DFT's energies, and are marked so. A level's make-up is Löwdin's, in the free atoms' orbitals.", "dipole_and_polarisability": "ωB97M-V without its VV10 term, in PySCF, with all electrons in x2c-TZVPPall and diffuse functions. The polarisability is the electronic part alone, from the dipole in small static fields."}, "checks_against_measurements": ["On 13 measured peak cross sections of main-group molecules (etchants, CO2 and halides of Si, Ga, Ge and Sn), BEB on Hartree–Fock's levels is off by a mean of 1.54 Å² (20.6%), and it misses the limits that were set beforehand (20% in values, 50% in their differences, and 85% of those with the right sign). Its mean signed error is -9.8%, and its largest is 3.71 Å². Its differences between related molecules are 38% off, and 10 of the 11 that are clearly not zero have the right sign. On those 13, BEB on G₀W₀'s levels is off by 22.7%, and misses the limits too. On 7 more (alcohols, oxides of nitrogen and C2H2), which are too few to judge, the two are off by 12.5% and 20.6%, or 16.1% and 19.5% with a rough value for SiMe4.", "The rates, and the cross sections away from the peak, aren't checked.", "On 240 measured photoelectron bands up to 20 eV, of 50 small closed-shell molecules with no metal (matched in order), G₀W₀ is off by a mean of 0.24 eV (1.6%) and at most 1.0 eV, which passes the limit of 3% that was set beforehand. On 58 measured first bands of closed shells, many with heavy atoms, G₀W₀ is off by a mean of 0.15 eV (1.3%) and at most 0.5 eV, which passes the limit of 3% that was set beforehand. Radicals' aren't checked.", "On 16 measured polarisabilities (of hydrides, halides, three metallocenes and OsO4), ωB97M-V is off by a mean of 0.31 Å³ (3.6%), which passes the limit of 6% that was set beforehand, as do its trends. It had no case like this one, so this counts as unchecked."], "vertical_ionisation_energy_eV": {"ωB97M-V": 9.65, "PBE0-D3(BJ)": 9.2, "r²SCAN-D4": 9.01, "B2GP-PLYP-D3(BJ)": 9.53, "CCSD(T)": 9.52}, "Hartree–Fock_orbitals_[binding_eV,kinetic_eV,electrons]": [[10.3, 14.2, 2, "moved to the ionisation energy"], [10.5, 14.2, 4], [10.9, 14.1, 6], [11.8, 15.8, 4], [13.5, 13.1, 4], [13.8, 14.9, 2], [18.4, 12.4, 2], [24.8, 10.4, 4], [26.0, 9.2, 2], [28.9, 11.9, 2]], "BEB_cross_section_Å²": {"10 eV": 0.0749, "12 eV": 1.6, "15 eV": 5.68, "20 eV": 11.5, "30 eV": 17.9, "50 eV": 21.6, "70 eV": 21.4, "100 eV": 19.6, "200 eV": 14.2, "500 eV": 7.79, "1000 eV": 4.59}, "its_peak": {"eV": 56, "Å²": 21.7}, "BEB_rate_coefficient_for_Maxwellian_electrons_m³_per_s": {"kT = 2 eV": {"value": 8.7e-16, "with_the_methods'_highest_and_lowest_ionisation_energies": [8.7e-16, 9.8e-16]}, "kT = 3 eV": {"value": 6.9e-15, "with_the_methods'_highest_and_lowest_ionisation_energies": [6.9e-15, 7.4e-15]}, "kT = 5 eV": {"value": 4.1e-14, "with_the_methods'_highest_and_lowest_ionisation_energies": [4.1e-14, 4.3e-14]}, "kT = 10 eV": {"value": 1.9e-13, "with_the_methods'_highest_and_lowest_ionisation_energies": [1.9e-13, 1.9e-13]}}, "on_G₀W₀'s_levels": {"G₀W₀_levels_[binding_eV,kinetic_eV,electrons,make-up]": [[9.9, 14.6, 6, "94% I 5p"], [10.4, 14.5, 6, "84% I 5p"], [11.1, 15.6, 4, "57% Br 4p, 42% I 5p"], [12.7, 12.9, 4, "51% I 5p, 26% Ge 4p"], [13.0, 14.9, 2, "42% Br 4p, 27% I 5p"], [17.0, 12.5, 2, "32% Ge 4s, 24% I 5p"], [21.5, 10.6, 4, "87% I 5s"], [22.5, 9.6, 2, "65% I 5s"], [24.7, 11.8, 2, "75% Br 4s"]], "BEB_cross_section_Å²": {"10 eV": 0.0367, "12 eV": 2.34, "15 eV": 7.02, "20 eV": 13.2, "30 eV": 20.2, "50 eV": 23.9, "70 eV": 23.5, "100 eV": 21.4, "200 eV": 15.4, "500 eV": 8.38, "1000 eV": 4.92}, "its_peak": {"eV": 54, "Å²": 24.0}, "BEB_rate_coefficient_for_Maxwellian_electrons_m³_per_s": {"kT = 2 eV": 1.1e-15, "kT = 3 eV": 8.5e-15, "kT = 5 eV": 4.9e-14, "kT = 10 eV": 2.1e-13}, "agreement": "Its first level, at 9.84 eV, is 1% below ωB97M-V's vertical ionisation energy without its spin–orbit shift. Its peak is 11% above that on Hartree–Fock's levels, and its rate at kT = 3 eV is 24% above theirs."}, "in_ωB97M-V": {"dipole_moment_D": 0.54, "mean_polarisability_Å³": 23.7}, "atoms_in_ωB97X-D3(BJ)_Å": "Ge 0.000 0.000 0.000; Br 1.659 -1.244 -0.943; I 0.771 2.331 0.199; I -0.505 -0.918 2.229; I -1.995 -0.111 -1.441", "run_times": ["ωB97X-D3(BJ) relaxations of a neutral species, with its vibrations, and its single points in four functionals and with spin–orbit coupling, and its ions at that structure, its Hartree–Fock orbitals and its dipole in small fields, in PySCF (5 atoms): 1,051 s on 8 vCPUs (Intel Xeon).", "ωB97X-D3(BJ) single points of a neutral and its cation, with the neutral's Hartree–Fock orbitals and G0W0 levels, in PySCF (5 atoms): 263 s on 8 vCPUs (AMD EPYC)."]}